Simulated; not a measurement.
{"series": "Crystals of Ru with 2 ligands bound by 5 C", "what_changes": "the ligands, or the crystal's form", "about": "These values are gathered from the members' own records, and the series may have further members that aren't given here. A pair of members is compared in the methods that have both. The methods disagree on it if two put it in opposite orders, each by more than any stated margin, and it's otherwise too close to tell if one is within that margin. Signs are counted likewise. A percentage is null where the mean size is within the margin. Agreement between methods doesn't show that they're right.", "quantities": [{"quantity": "the static energy of sublimation, in kJ/mol", "methods_and_checks": ["Plane-wave PAW DFT in VASP 6.6.1, at 520 eV, without spin–orbit coupling. rev-vdW-DF2 relaxed the crystal, with its cell and in its starting symmetry unless a mode at Γ proved clearly unstable, and the free molecule. r²SCAN-D4, r²SCAN+rVV10 and, in all but the dearest crystals, PBE0-D4 are single points on those structures. The compound is taken to stay this crystal and to evaporate whole: melting, other crystal forms, the loss of a ligand and decomposition weren't calculated, so a value doesn't show that it can be sublimed. In a check against measurements, rev-vdW-DF2 met our marks for enthalpies and temperatures, but missed our mark for changes between like compounds. They're mostly halides, carbonyls, cyclopentadienyls and β-diketonates, with no amide or alkoxide. Some vibrations, single points and gases' shapes were redone after its first scores. On 69 measured crystals the enthalpy's mean error was 13% in rev-vdW-DF2, 13% in r²SCAN-D4, 19% in r²SCAN+rVV10 and 11% in PBE0-D4, with biases of +8%, +3%, +17% and +3%. Part of that is the measurements', as two of one compound differ by 13% on average, in the 39 that have several. In rev-vdW-DF2 the change between 92 like pairs was off by 14 kJ/mol (81% of its mean size), with the right sign in 40 of the 53 changes of 10 kJ/mol or more. On 29, the kelvins at which a measured pressure is reached were off by 8%, 12%, 8% and 12%, in that order of methods, and the pressures by a mean 1.0, 1.6, 1.0 and 1.7 powers of ten. For the 16 metal-organics, hypothetical packings included, log10 of the calculated pressure over the measured one averaged +1.2, +1.9, +0.1 and +2.4, and 9 M(acac)3's entropies of sublimation were 12 to 20% too high, which r²SCAN+rVV10's high enthalpies offset. Hypothetical packings were off by 24% in 25 enthalpies and 15% in 6 temperatures, in rev-vdW-DF2. The worst temperature, ZrBr4's, was off by -44%."], "members": [{"member": "Ru(C5H5)2 (C5H5 is c1cc[cH-]c1) in Pnma, COD 7201823", "rev-vdW-DF2": 89.8, "r²SCAN-D4": 84.0, "r²SCAN+rVV10": 96.9, "PBE0-D4": 82.0}, {"member": "Ru(C6H4N)(C5H5) (C6H4N is [N-]=C=C1C=CC=C1; C5H5 is c1cc[cH-]c1) in P2_12_12_1, hypothetical, packed as its analogue in COD 4073193", "rev-vdW-DF2": 105.5, "r²SCAN-D4": 98.0, "r²SCAN+rVV10": 111.4, "PBE0-D4": 97.0}, {"member": "Ru(C5H4Me)2 (C5H4Me is Cc1cc[cH-]c1) in P2_1/c, hypothetical, packed as its analogue in COD 2003893", "rev-vdW-DF2": 93.8, "r²SCAN-D4": 85.3, "r²SCAN+rVV10": 99.0, "PBE0-D4": 83.4}, {"member": "Ru(C6H5O)(C5H5) (C6H5O is [O-]C=C1C=CC=C1; C5H5 is c1cc[cH-]c1) in P2_12_12_1, hypothetical, packed as its analogue in COD 1504360", "rev-vdW-DF2": 102.7, "r²SCAN-D4": 95.9, "r²SCAN+rVV10": 110.2, "PBE0-D4": 92.1}, {"member": "Ru(C5H4Cl)(C5H5) (C5H4Cl is Clc1cc[cH-]c1; C5H5 is c1cc[cH-]c1) in P2_1/c, hypothetical, packed as its analogue in COD 2017397", "rev-vdW-DF2": 88.8, "r²SCAN-D4": 79.7, "r²SCAN+rVV10": 93.0, "PBE0-D4": 80.2}, {"member": "Ru(C5H4F)2 (C5H4F is Fc1cc[cH-]c1) in P2_1/c, hypothetical, packed as its analogue in COD 4088028", "rev-vdW-DF2": 97.4, "r²SCAN-D4": 91.7, "r²SCAN+rVV10": 108.6, "PBE0-D4": 85.2}, {"member": "Ru(C7H7O)(C5H5) (C7H7O is CC([O-])=C1C=CC=C1; C5H5 is c1cc[cH-]c1) in P2_1/c, COD 4338088", "rev-vdW-DF2": 112.3, "r²SCAN-D4": 104.1, "r²SCAN+rVV10": 119.3, "PBE0-D4": 101.1}, {"member": "Ru(C9H11O)(C5H5) (C9H11O is CCCC([O-])=C1C=CC=C1; C5H5 is c1cc[cH-]c1) in P2_12_12_1, hypothetical, packed as its analogue in COD 8104920", "rev-vdW-DF2": 116.3, "r²SCAN-D4": 105.7, "r²SCAN+rVV10": 122.5, "PBE0-D4": 102.1}, {"member": "Ru(C5H4Br)(C5H5) (C5H4Br is Brc1ccc[cH-]1; C5H5 is c1cc[cH-]c1) in P2_1/m, COD 1513767", "rev-vdW-DF2": 98.0, "r²SCAN-D4": 87.9, "r²SCAN+rVV10": 103.5, "PBE0-D4": 89.1}, {"member": "Ru(C5F5)(C5H5) (C5F5 is Fc1c(F)c(F)[c-](F)c1F; C5H5 is c1cc[cH-]c1) in P2_1/m, hypothetical, packed as its analogue in COD 4123184", "rev-vdW-DF2": 84.1, "r²SCAN-D4": 78.7, "r²SCAN+rVV10": 95.9, "PBE0-D4": 71.7}, {"member": "Ru(C12H13)(C5H5) (C12H13 is C1=CC(CCc2ccc[cH-]2)=CC1; C5H5 is c1cc[cH-]c1) in P2_1/c, hypothetical, packed as its analogue in COD 4111375", "rev-vdW-DF2": 130.3, "r²SCAN-D4": 121.0, "r²SCAN+rVV10": 138.5, "PBE0-D4": 115.9}, {"member": "Ru(C6H4F3S)(C5H5) (C5H5 is c1cc[cH-]c1) in P-1, COD 4337887", "rev-vdW-DF2": 96.3, "r²SCAN-D4": 87.8, "r²SCAN+rVV10": 103.6, "PBE0-D4": 86.8}, {"member": "Ru(C5H4I)(C5H5) (C5H4I is Ic1cc[cH-]c1; C5H5 is c1cc[cH-]c1) in Pc, hypothetical, packed as its analogue in COD 2017400", "rev-vdW-DF2": 99.3, "r²SCAN-D4": 87.2, "r²SCAN+rVV10": 102.0, "PBE0-D4": 93.3}, {"member": "Ru(C5Me5)(C10H11) (C5Me5 is Cc1c(C)c(C)[c-](C)c1C; C10H11 is [CH2-]C(C)=Cc1ccccc1) in P2_1/c, COD 7017103", "rev-vdW-DF2": 120.6, "r²SCAN-D4": 107.2, "r²SCAN+rVV10": 125.4, "PBE0-D4": 102.1}, {"member": "Ru(C5Me5)2 (C5Me5 is Cc1c(C)c(C)[c-](C)c1C) in Cmce, hypothetical, packed as its analogue in COD 1556821", "note": "Free Ru(C5Me5)2 has 1 mode under 15 cm⁻¹ in size. Unless it's only a group's turning, such a mode swings too far in the harmonic model, and each may overstate the pressure two to four times.", "rev-vdW-DF2": 109.3, "r²SCAN-D4": 95.1, "r²SCAN+rVV10": 113.5, "PBE0-D4": 89.9}, {"member": "Ru(C5H4SiMe3)2 (C5H4SiMe3 is C[Si](C)(C)c1cc[cH-]c1) in P2_1/c, hypothetical, packed as its analogue in COD 2003892", "rev-vdW-DF2": 125.8, "r²SCAN-D4": 111.7, "r²SCAN+rVV10": 128.9, "PBE0-D4": 109.0}, {"member": "Ru(C5Me5)(C11H11) (C5Me5 is Cc1c(C)c(C)[c-](C)c1C; C11H11 is Cc1ccc(C)[c-]2cccc12) in P2_1/c, COD 2012734", "rev-vdW-DF2": 122.0, "r²SCAN-D4": 109.3, "r²SCAN+rVV10": 128.2, "PBE0-D4": 103.4}, {"member": "Ru(C12H13)(C5Me5) (C12H13 is CC1(C)C=CC=C2C=CC=C[C-]21; C5Me5 is Cc1c(C)c(C)[c-](C)c1C) in P2_1/c, COD 4081548", "rev-vdW-DF2": 115.1, "r²SCAN-D4": 101.9, "r²SCAN+rVV10": 120.2, "PBE0-D4": 97.8}, {"member": "Ru(C12H17O)(C5Me5) (C12H17O is C=C(C)C=C1C=C([O-])CC(C)(C)C1; C5Me5 is Cc1c(C)c(C)[c-](C)c1C) in P2_1/c, COD 4075798", "rev-vdW-DF2": 133.9, "r²SCAN-D4": 118.9, "r²SCAN+rVV10": 138.7, "PBE0-D4": 113.8}, {"member": "Ru(C14H15)(C5Me5) (C14H15 is Cc1c2c(c(C)[c-]3cccc13)CCC2; C5Me5 is Cc1c(C)c(C)[c-](C)c1C) in P-1, COD 2201337", "rev-vdW-DF2": 137.2, "r²SCAN-D4": 120.9, "r²SCAN+rVV10": 141.8, "PBE0-D4": 116.5}, {"member": "Ru(C11H16N)2 in P2_12_12, hypothetical, packed as its analogue in COD 4061578", "rev-vdW-DF2": 134.3, "r²SCAN-D4": 116.1, "r²SCAN+rVV10": 138.0, "PBE0-D4": 110.3}, {"member": "Ru(C5H3BrI)(C5H5) (C5H3BrI is Brc1c[cH-]cc1I; C5H5 is c1cc[cH-]c1) in P2_12_12_1, hypothetical, packed as its analogue in COD 4080085", "rev-vdW-DF2": 104.2, "r²SCAN-D4": 91.4, "r²SCAN+rVV10": 106.7, "PBE0-D4": 99.0}, {"member": "Ru(C13H19)2 (C13H19 is C=C(C)[CH-]C1=CCC2CC1C2(C)C) in P2_1, hypothetical, packed as its analogue in COD 4080018", "rev-vdW-DF2": 134.8, "r²SCAN-D4": 117.3, "r²SCAN+rVV10": 140.3, "PBE0-D4": 111.0}, {"member": "Ru(C11H17)(C7H5F6) (C11H17 is CCc1c(C)c(C)[c-](C)c1C; C7H5F6 is C=C(C=C([CH2-])C(F)(F)F)C(F)(F)F) in P2_1, COD 8100669", "rev-vdW-DF2": 111.9, "r²SCAN-D4": 99.7, "r²SCAN+rVV10": 124.4, "PBE0-D4": 87.1}, {"member": "Ru(C11H19Si)2 (C11H19Si is CC(C)(C)[Si](C)(C)[c-]1cccc1) in Pbcn, hypothetical, packed as its analogue in COD 2237171", "rev-vdW-DF2": 136.9, "r²SCAN-D4": 118.1, "r²SCAN+rVV10": 138.6, "PBE0-D4": 113.6}, {"member": "Ru(C11H19Si)2 (C11H19Si is CC1(C)C=C[C-]([Si](C)(C)C)C=C1) in P2_1/c, hypothetical, packed as its analogue in COD 4070624", "rev-vdW-DF2": 118.2, "r²SCAN-D4": 100.0, "r²SCAN+rVV10": 118.8, "PBE0-D4": 100.4}, {"member": "Ru(C15H19)2 (C15H19 is CC(C)c1c[c-](C(C)C)c2ccccc12) in P2_1/c, hypothetical, packed as its analogue in COD 4079006", "rev-vdW-DF2": 147.7, "r²SCAN-D4": 129.4, "r²SCAN+rVV10": 154.0, "PBE0-D4": 124.3}, {"member": "Ru(C17H29)(C13H19) (C17H29 is CC(C)(C)c1cc(C(C)(C)C)[c-](C(C)(C)C)c1; C13H19 is C=C(C)[CH-]C1=CCC2CC1C2(C)C) in P2_12_12_1, hypothetical, packed as its analogue in COD 4080019", "rev-vdW-DF2": 142.3, "r²SCAN-D4": 119.2, "r²SCAN+rVV10": 144.8, "PBE0-D4": 112.8}], "agreement": {"margin": 2.0, "all methods": {"on_each_member's_sign": {"agree": 28, "disagree": 0}, "on_each_pair's_order": {"agree": 305, "disagree": 24, "too_close_to_tell": 49}}, "r²SCAN-D4 against rev-vdW-DF2": {"on_each_member's_sign": {"agree": 28, "disagree": 0}, "on_each_pair's_order": {"agree": 333, "disagree": 7, "too_close_to_tell": 38}, "mean_difference": -12.3, "mean_absolute_difference_as_percent_of_the_mean_size": 10.8, "mean_absolute_difference_in_changes_between_members_as_percent_of_their_mean_size": 25.6}, "r²SCAN+rVV10 against rev-vdW-DF2": {"on_each_member's_sign": {"agree": 28, "disagree": 0}, "on_each_pair's_order": {"agree": 340, "disagree": 3, "too_close_to_tell": 35}, "mean_difference": 5.64, "mean_absolute_difference_as_percent_of_the_mean_size": 4.9, "mean_absolute_difference_in_changes_between_members_as_percent_of_their_mean_size": 15.1}, "PBE0-D4 against rev-vdW-DF2": {"on_each_member's_sign": {"agree": 28, "disagree": 0}, "on_each_pair's_order": {"agree": 323, "disagree": 16, "too_close_to_tell": 39}, "mean_difference": -15.6, "mean_absolute_difference_as_percent_of_the_mean_size": 13.6, "mean_absolute_difference_in_changes_between_members_as_percent_of_their_mean_size": 36.4}}}, {"quantity": "the temperature at which the crystal's vapour pressure is 133 Pa, in K", "methods_and_checks": ["Plane-wave PAW DFT in VASP 6.6.1, at 520 eV, without spin–orbit coupling. rev-vdW-DF2 relaxed the crystal, with its cell and in its starting symmetry unless a mode at Γ proved clearly unstable, and the free molecule. r²SCAN-D4, r²SCAN+rVV10 and, in all but the dearest crystals, PBE0-D4 are single points on those structures. The compound is taken to stay this crystal and to evaporate whole: melting, other crystal forms, the loss of a ligand and decomposition weren't calculated, so a value doesn't show that it can be sublimed. Every method shares rev-vdW-DF2's harmonic vibrations. The crystal has no thermal expansion or disorder, which overstates the entropy of sublimation and the pressure. The gas is ideal, with one conformer and any mirror image. Above its melting point the real pressure is the liquid's, which is lower. In a check against measurements, rev-vdW-DF2 met our marks for enthalpies and temperatures, but missed our mark for changes between like compounds. They're mostly halides, carbonyls, cyclopentadienyls and β-diketonates, with no amide or alkoxide. Some vibrations, single points and gases' shapes were redone after its first scores. On 69 measured crystals the enthalpy's mean error was 13% in rev-vdW-DF2, 13% in r²SCAN-D4, 19% in r²SCAN+rVV10 and 11% in PBE0-D4, with biases of +8%, +3%, +17% and +3%. Part of that is the measurements', as two of one compound differ by 13% on average, in the 39 that have several. In rev-vdW-DF2 the change between 92 like pairs was off by 14 kJ/mol (81% of its mean size), with the right sign in 40 of the 53 changes of 10 kJ/mol or more. On 29, the kelvins at which a measured pressure is reached were off by 8%, 12%, 8% and 12%, in that order of methods, and the pressures by a mean 1.0, 1.6, 1.0 and 1.7 powers of ten. For the 16 metal-organics, hypothetical packings included, log10 of the calculated pressure over the measured one averaged +1.2, +1.9, +0.1 and +2.4, and 9 M(acac)3's entropies of sublimation were 12 to 20% too high, which r²SCAN+rVV10's high enthalpies offset. Hypothetical packings were off by 24% in 25 enthalpies and 15% in 6 temperatures, in rev-vdW-DF2. The worst temperature, ZrBr4's, was off by -44%."], "members": [{"member": "Ru(C5H5)2 (C5H5 is c1cc[cH-]c1) in Pnma, COD 7201823", "rev-vdW-DF2": 354.0, "r²SCAN-D4": 329.0, "r²SCAN+rVV10": 385.0, "PBE0-D4": 321.0}, {"member": "Ru(C6H4N)(C5H5) (C6H4N is [N-]=C=C1C=CC=C1; C5H5 is c1cc[cH-]c1) in P2_12_12_1, hypothetical, packed as its analogue in COD 4073193", "rev-vdW-DF2": 383.0, "r²SCAN-D4": 354.0, "r²SCAN+rVV10": 406.0, "PBE0-D4": 350.0}, {"member": "Ru(C5H4Me)2 (C5H4Me is Cc1cc[cH-]c1) in P2_1/c, hypothetical, packed as its analogue in COD 2003893", "rev-vdW-DF2": 348.0, "r²SCAN-D4": 314.0, "r²SCAN+rVV10": 368.0, "PBE0-D4": 307.0}, {"member": "Ru(C6H5O)(C5H5) (C6H5O is [O-]C=C1C=CC=C1; C5H5 is c1cc[cH-]c1) in P2_12_12_1, hypothetical, packed as its analogue in COD 1504360", "rev-vdW-DF2": 364.0, "r²SCAN-D4": 338.0, "r²SCAN+rVV10": 392.0, "PBE0-D4": 323.0}, {"member": "Ru(C5H4F)2 (C5H4F is Fc1cc[cH-]c1) in P2_1/c, hypothetical, packed as its analogue in COD 4088028", "rev-vdW-DF2": 348.0, "r²SCAN-D4": 326.0, "r²SCAN+rVV10": 391.0, "PBE0-D4": 301.0}, {"member": "Ru(C5H4Br)(C5H5) (C5H4Br is Brc1ccc[cH-]1; C5H5 is c1cc[cH-]c1) in P2_1/m, COD 1513767", "rev-vdW-DF2": 356.0, "r²SCAN-D4": 317.0, "r²SCAN+rVV10": 377.0, "PBE0-D4": 321.0}, {"member": "Ru(C5F5)(C5H5) (C5F5 is Fc1c(F)c(F)[c-](F)c1F; C5H5 is c1cc[cH-]c1) in P2_1/m, hypothetical, packed as its analogue in COD 4123184", "rev-vdW-DF2": 327.0, "r²SCAN-D4": 305.0, "r²SCAN+rVV10": 377.0, "PBE0-D4": 276.0}, {"member": "Ru(C6H4F3S)(C5H5) (C5H5 is c1cc[cH-]c1) in P-1, COD 4337887", "rev-vdW-DF2": 341.0, "r²SCAN-D4": 309.0, "r²SCAN+rVV10": 369.0, "PBE0-D4": 305.0}, {"member": "Ru(C5Me5)2 (C5Me5 is Cc1c(C)c(C)[c-](C)c1C) in Cmce, hypothetical, packed as its analogue in COD 1556821", "note": "Free Ru(C5Me5)2 has 1 mode under 15 cm⁻¹ in size. Unless it's only a group's turning, such a mode swings too far in the harmonic model, and each may overstate the pressure two to four times.", "rev-vdW-DF2": 394.0, "r²SCAN-D4": 339.0, "r²SCAN+rVV10": 410.0, "PBE0-D4": 320.0}, {"member": "Ru(C5H3BrI)(C5H5) (C5H3BrI is Brc1c[cH-]cc1I; C5H5 is c1cc[cH-]c1) in P2_12_12_1, hypothetical, packed as its analogue in COD 4080085", "rev-vdW-DF2": 371.0, "r²SCAN-D4": 322.0, "r²SCAN+rVV10": 380.0, "PBE0-D4": 351.0}, {"member": "Ru(C11H17)(C7H5F6) (C11H17 is CCc1c(C)c(C)[c-](C)c1C; C7H5F6 is C=C(C=C([CH2-])C(F)(F)F)C(F)(F)F) in P2_1, COD 8100669", "rev-vdW-DF2": 409.0, "r²SCAN-D4": 362.0, "r²SCAN+rVV10": 457.0, "PBE0-D4": 314.0}], "agreement": {"margin": 5.0, "all methods": {"on_each_member's_sign": {"agree": 11, "disagree": 0}, "on_each_pair's_order": {"agree": 25, "disagree": 16, "too_close_to_tell": 14}}, "r²SCAN-D4 against rev-vdW-DF2": {"on_each_member's_sign": {"agree": 11, "disagree": 0}, "on_each_pair's_order": {"agree": 42, "disagree": 4, "too_close_to_tell": 9}, "mean_difference": -34.5, "mean_absolute_difference_as_percent_of_the_mean_size": 9.5, "mean_absolute_difference_in_changes_between_members_as_percent_of_their_mean_size": 47.3}, "r²SCAN+rVV10 against rev-vdW-DF2": {"on_each_member's_sign": {"agree": 11, "disagree": 0}, "on_each_pair's_order": {"agree": 40, "disagree": 6, "too_close_to_tell": 9}, "mean_difference": 28.8, "mean_absolute_difference_as_percent_of_the_mean_size": 7.9, "mean_absolute_difference_in_changes_between_members_as_percent_of_their_mean_size": 54.5}, "PBE0-D4 against rev-vdW-DF2": {"on_each_member's_sign": {"agree": 11, "disagree": 0}, "on_each_pair's_order": {"agree": 37, "disagree": 8, "too_close_to_tell": 10}, "mean_difference": -46.0, "mean_absolute_difference_as_percent_of_the_mean_size": 12.7, "mean_absolute_difference_in_changes_between_members_as_percent_of_their_mean_size": 79.4}}}]}